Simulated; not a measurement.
{"formula": "YNiAl2", "space_group": "Cmcm", "property": "relaxed structure and formation energy", "method": {"name": "r²SCAN", "program": "dft", "known_error": "On alloys and other crystals with few anions or none in our tests, it missed measured formation enthalpies by 0.05 eV per atom and volumes by 1.5% on average."}, "notes": ["A learned potential took the relaxation's first steps, and DFT finished it. No distortion of lower symmetry was looked for, except any that an order of spins or orbitals brings, so the crystal may be unstable against one.", "The hull is built from a list of measured and predicted phases of these elements, in the same method. Most of those were relaxed by a learned potential and then loosely by DFT, which in a few left the potential's cell as it was.", "In our tests the cohesive energies of 22 transition metals missed by 0.4 eV per atom on average, and a compound carries its elements' errors in proportion.", "The states at the Fermi level are averaged over about 0.1 eV.", "The formation energy is relative to hcp Y (ferromagnetic in r²SCAN, unlike the real metal; the moments lower it by about 40 meV per atom), ferromagnetic fcc Ni and fcc Al.", "Our list of phases has no other structure of this formula, so none was compared."], "structure": {"cell": {"a": 4.03, "b": 10.294, "c": 6.836}, "sites": [["Y", "4c", 0, 0.0595, 0.25], ["Ni", "4c", 0, 0.7842, 0.25], ["Al", "8f", 0, 0.3383, 0.0554]], "relaxed_in": "r²SCAN", "before_relaxation": {"source": "a calculated one from the Materials Project", "space_group": "Cmcm", "cell": {"a": 4.018, "b": 10.292, "c": 6.85}, "sites": [["Y", "4c", 0, 0.0592, 0.25], ["Ni", "4c", 0, 0.7838, 0.25], ["Al", "8f", 0, 0.3381, 0.0557]]}}, "values": {"formation_energy_eV_per_atom": -0.681, "energy_above_hull_meV_per_atom": 0, "cohesive_energy_eV_per_atom": 4.67, "band_gap_eV": 0.0, "states_at_fermi_level_per_eV_per_atom": 0.38, "unenhanced_sommerfeld_coefficient_mJ_per_K2_per_mol_of_atoms": 0.89, "density_g_per_cm3": 4.72, "volume_Å3_per_atom": 17.72, "magnetic_order": "none", "dimensions_of_bonding": 3, "is_polar": false, "nearest_neighbours_Å": {"Ni–Al": 2.44, "Y–Ni": 2.83}, "neighbours": {"Y": "3 Ni (1 at 2.83 and 2 at 3.07 Å), 10 Al (4 at 3.09, 2 at 3.16 and 4 at 3.32 Å) and 2 Y at 3.63 Å", "Ni": "6 Al (2 at 2.44 and 4 at 2.48 Å) and 3 Y (1 at 2.83 and 2 at 3.07 Å)", "Al": "3 Ni (1 at 2.44 and 2 at 2.48 Å), 3 Al (1 at 2.66 and 2 at 2.82 Å) and 5 Y (2 at 3.09, 1 at 3.16 and 2 at 3.32 Å)"}, "lowest_mixture_of_other_formulas": [{"formula": "YNi2Al3", "space_group": "P6/mmm", "share_of_atoms": 0.5, "formation_energy_eV_per_atom": -0.686, "structure_is_from": "the Materials Project"}, {"formula": "Y3NiAl5", "space_group": "P-62m", "share_of_atoms": 0.375, "formation_energy_eV_per_atom": -0.599, "structure_is_from": "OQMD"}, {"formula": "YNiAl", "space_group": "Pnma", "share_of_atoms": 0.125, "formation_energy_eV_per_atom": -0.598, "structure_is_by_analogy": true}], "energy_above_that_mixture_meV_per_atom": -39}, "notes_on_the_results": {"notes": ["The relaxed crystal is itself among the listed phases, one from the Materials Project, and the Materials Project or the COD lists a sample in its space group.", "No lower state came from starting with parallel or opposed spins."]}, "run_times": {"relaxation_and_ground_state": ["r²SCAN single point, 9 runs (8 atoms): from 5 s (300 k-points, light settings) to 48 s (240 k-points, spin-polarised, light settings) on 4 vCPUs (AMD EPYC), summing to 2.7 min.", "r²SCAN single point, 4 runs (16 atoms, spin-polarised, light settings): from 15 s (150 k-points) to 21 s (120 k-points) on 16 vCPUs (AMD EPYC), summing to 73 s.", "r²SCAN relaxation (8 atoms, 300 k-points, 5 steps): 23 s on 16 vCPUs (Intel Xeon).", "r²SCAN single point with band energies (8 atoms, 320 k-points, bands at 286 k-points): 11 s on 16 vCPUs (Intel Xeon).", "Together these used 39 vCPU-minutes."]}}